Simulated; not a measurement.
{"formula": "PdHg", "space_group": "P2_13", "property": "plasma frequency and Fermi velocity", "method": {"name": "r²SCAN", "program": "The DFT code and BoltzTraP2 26.3.1", "known_error": "In our tests on 28 metals, its plasma frequencies missed the measured ones by 13% in the median and were mostly too high, most of all in the magnets Fe and FeSn, at 1.7 and 2.6 times the measured."}, "notes": ["BoltzTraP2 interpolated the bands from 226 irreducible k-points. The sums over the Fermi surface are at 300 K, without spin–orbit coupling. The plasma frequency is Drude's, unscreened. All electrons are taken to have one mean free path λ, which isn't calculated. Correlations that make electrons heavier are left out.", "The remaining notes are on the crystal's structure and ground state.", "A real form can lie above another if it is made at high pressure or temperature. DFT can also misrank two forms, as r²SCAN puts rutile above anatase, and hcp Co above bcc."], "caution": "The crystal's structure or ground state is in some doubt; see the notes after the results.", "values": {"plasma_frequency_eV": 5.15, "rms_fermi_velocity_1e5_m_per_s": 6.85, "resistivity_times_mean_free_path_1e-16_ohm_m2": 13.4}, "structure": {"cell": {"a": 5.252}, "sites": [["Pd", "4a", 0.3474, 0.3474, 0.3474], ["Hg", "4a", 0.6566, 0.6566, 0.6566]], "relaxed_in": "r²SCAN", "starting_structure": "a calculated one from the Materials Project"}, "ground_state": {"method": "r²SCAN", "program": "dft", "energy_above_hull_meV_per_atom": 74, "magnetic_order": "none"}, "notes_on_the_results": {"notes": ["On their own k-mesh, these sums have 0.39 states per eV and atom at the Fermi level.", "The remaining notes are on the crystal's structure and ground state.", "The crystal lies 74 meV per atom above another structure of this formula, a measured one (COD 9004221) in space group P4/mmm."]}, "run_times": {"this_property": ["r²SCAN single point with band energies, 2 runs (8 atoms, 432 k-points): 18 s (bands at 38 k-points) and 25 s (bands at 90 k-points) on 4 vCPUs (AMD EPYC).", "r²SCAN single point with band energies, 3 runs (8 atoms, 432 k-points): from 15 s (bands at 226 k-points) to 23 s (bands at 320 k-points) on 16 vCPUs (AMD EPYC), summing to 58 s.", "BoltzTraP2, band interpolation and Boltzmann transport, 3 runs (8 atoms, 7 bands): from 9 s (90 irreducible k-points) to 13 s (226 irreducible k-points) on 4 vCPUs (AMD EPYC), summing to 35 s.", "Together these used 21 vCPU-minutes."]}}